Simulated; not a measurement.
{"formula": "KLiY2Cl8", "space_group": "P2/m", "property": "effective masses", "method": {"name": "r²SCAN+rVV10 without spin–orbit coupling or phonons, as the bare bands' conductivity masses, averaged over each edge's carriers at 300 K", "program": "The DFT code and BoltzTraP2 26.3.1", "known_error": "We have no test on bands as narrow as its holes', whose masses depend strongly on the functional, and whose real carriers often hop as small polarons, while in our tests the electrons' masses of 12 semiconductors were 8% off HSE06's."}, "notes": ["A carrier's mass is the harmonic mean over directions.", "The distance to the next band is the least at one k-point, among the states within 0.1 eV of the edge.", "The remaining notes are on the crystal's structure and ground state.", "The gap of a halide in r²SCAN+rVV10 is typically 25 to 35% too narrow, by our tests."], "structure": {"cell": {"a": 6.211, "b": 8.179, "c": 6.498, "beta": 94.18}, "sites": [["K", "1a", 0, 0, 0], ["Li", "1b", 0, 0.5, 0], ["Y", "2l", 0.5, 0.2588, 0.5], ["Cl", "2m", 0.2776, 0, 0.6325], ["Cl", "2n", 0.267, 0.5, 0.6533], ["Cl", "4o", 0.2478, 0.2835, 0.1672]], "relaxed_in": "r²SCAN+rVV10", "starting_structure": "a calculated one from the Alexandria database"}, "values": {"electron_mass_mₑ": 2.0, "electron_masses_by_direction_mₑ": {"along b": 0.71, "at 8° from a": 11, "at 8° from the normal to the ab plane": 48}, "electron_density_of_states_mass_mₑ": 4.2, "effective_density_of_conduction_states_at_300_K_per_cm3": 2.2e+20, "conduction_bottom_at": "Γ", "distance_to_the_next_conduction_band_eV": 0.51, "hole_mass_mₑ": 6.9, "hole_masses_by_direction_mₑ": {"at 13° from the normal to the ab plane": 3.5, "across that direction": 13}, "hole_density_of_states_mass_mₑ": 12, "effective_density_of_valence_states_at_300_K_per_cm3": 1.1e+21, "valence_top_at": "Γ", "distance_to_the_next_valence_band_eV": 0.0}, "ground_state": {"method": "r²SCAN+rVV10", "program": "dft", "energy_above_hull_meV_per_atom": 66, "magnetic_order": "none"}, "run_times": {"this_property": ["r²SCAN+rVV10 single point with band energies, 5 runs (12 atoms, 36 k-points): from 8 s (bands at 58 k-points) to 15 s (bands at 320 k-points) on 16 vCPUs (Intel Xeon), summing to 63 s.", "r²SCAN+rVV10 single point with band energies (12 atoms, 36 k-points, bands at 1 k-point): 15 s on 4 vCPUs (Intel Xeon).", "BoltzTraP2, band interpolation and Boltzmann transport (12 atoms, 8 bands, 572 irreducible k-points): 8 s on 4 vCPUs (AMD EPYC).", "Together these used 18 vCPU-minutes."]}}